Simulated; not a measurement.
{"formula": "GdPd2Al3", "space_group": "P6/mmm", "property": "relaxed structure and formation energy", "method": {"name": "r²SCAN", "program": "dft", "known_error": "On alloys and other crystals with few anions or none in our tests, it missed measured formation enthalpies by 0.05 eV per atom and volumes by 1.5% on average. Its competing phases and elements may have used one too. Put on one zero, their energies agreed within 0.13 meV per atom in nine of ten, but about one magnetic run in fifty ended in another state."}, "notes": ["A learned potential took the relaxation's first steps, and DFT finished it. No distortion of lower symmetry was looked for, except any that an order of spins or orbitals brings, so the crystal may be unstable against one.", "The hull is built from a list of measured and predicted phases of these elements, in the same method. Most of those were relaxed by a learned potential and then loosely by DFT, which in a few left the potential's cell as it was.", "In our tests the cohesive energies of 22 transition metals missed by 0.4 eV per atom on average, and a compound carries its elements' errors in proportion.", "The states at the Fermi level are averaged over about 0.1 eV.", "Our list of phases has no other structure of this formula, so none was compared.", "r²SCAN can choose the wrong magnetic order in a metal."], "caution": "Some of these results are doubtful; see the notes after them.", "structure": {"cell": {"a": 5.386, "c": 4.212}, "sites": [["Gd", "1a", 0, 0, 0], ["Pd", "2c", "1/3", "2/3", 0], ["Al", "3g", 0.5, 0, 0.5]], "relaxed_in": "r²SCAN", "before_relaxation": {"source": "a measured one from the Crystallography Open Database", "space_group": "P6/mmm", "cell": {"a": 5.392, "c": 4.194}, "sites": [["Gd", "1a", 0, 0, 0], ["Pd", "2c", "1/3", "2/3", 0], ["Al", "3g", 0.5, 0, 0.5]]}}, "values": {"formation_energy_eV_per_atom": -0.876, "energy_above_hull_meV_per_atom": 0, "cohesive_energy_eV_per_atom": 4.71, "band_gap_eV": 0.0, "states_at_fermi_level_per_eV_per_atom": 0.39, "unenhanced_sommerfeld_coefficient_mJ_per_K2_per_mol_of_atoms": 0.92, "density_g_per_cm3": 7.08, "volume_Å3_per_atom": 17.64, "magnetic_order": "antiferromagnetic", "kind_of_order_is_decided_in_this_method": false, "net_moment_μB_per_formula_unit": 0.0, "dimensions_of_bonding": 3, "is_polar": false, "nearest_neighbours_Å": {"Pd–Al": 2.62, "Gd–Pd": 3.11}, "neighbours": {"Gd": "6 Pd at 3.11 Å and 12 Al at 3.42 Å", "Pd": "6 Al at 2.62 Å, 3 Gd at 3.11 Å and 3 Pd at 3.11 Å", "Al": "4 Pd at 2.62 Å, 4 Al at 2.69 Å and 4 Gd at 3.42 Å [icosahedron]"}, "lowest_mixture_of_other_formulas": [{"formula": "GdPdAl2", "space_group": "Cmcm", "share_of_atoms": 0.667, "formation_energy_eV_per_atom": -0.794, "structure_is_by_analogy": true}, {"formula": "PdAl", "space_group": "P2_13", "share_of_atoms": 0.333, "formation_energy_eV_per_atom": -0.926, "structure_is_from": "the Materials Project"}], "energy_above_that_mixture_meV_per_atom": -37}, "measured": ["Measured at an unlisted temperature: a = 5.392 Å and c = 4.194 Å (Colineau et al., Solid State Communications 92, 915, 1994; COD 1523411). The relaxed volume is 0.2% larger.", "The measured magnetic order is antiferromagnetic, an incommensurate helix close to a 120° pattern, at 5 K, by resonant magnetic x-ray diffraction, on a single crystal (Inami et al., arXiv:0907.1941, 2009).", "The measured Néel temperature is 16.8 K, by specific heat measurements (quoted by Inami et al., arXiv:0907.1941, 2009).", "A real order can be non-collinear, or repeat over a longer distance than any of the few arrangements that are calculated.", "Measured: volume 17.60 Å³/atom (diffraction)."], "notes_on_the_results": {"notes": ["The formation energy is relative to ferromagnetic hcp Gd, fcc Pd (ferromagnetic in r²SCAN, unlike the real metal; the moments lower it by about 10 meV per atom) and fcc Al.", "The relaxed crystal is itself among the listed phases, one from the Materials Project, and the Materials Project or the COD lists a sample in its space group.", "The magnetic order is undecided, since the lowest states are too close to rank with confidence."]}, "run_times": {"relaxation_and_ground_state": ["r²SCAN single point, 6 runs (spin-polarised): from 9 s (6 atoms, 150 k-points) to 32 s (6 atoms, 1,200 k-points) on 4 vCPUs, summing to 94 s.", "r²SCAN single point, 3 runs (12 atoms, spin-polarised): from 12 s (384 k-points, light settings) to 19 s (600 k-points) on 16 vCPUs (AMD EPYC), summing to 43 s.", "r²SCAN relaxation, 2 runs (6 atoms, spin-polarised, 4 steps): 9 s (441 k-points) and 12 s (972 k-points) on 16 vCPUs (AMD EPYC).", "r²SCAN single point with band energies (12 atoms, 600 k-points, bands at 182 k-points, spin-polarised): 39 s on 16 vCPUs (AMD EPYC).", "Together these used 34 vCPU-minutes."]}}